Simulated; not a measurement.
{"material": "amorphous SiO₂/largely crystalline HfO₂ with an oxide layer of 75% Mg and 25% Zr", "family": "dipole layers between amorphous silica and largely crystalline hafnia", "design": {"dopant": "Zr", "codopant": "Mg", "share": 75}, "added_cations_1e14_per_cm2": {"Mg": 5.44, "Zr": 1.81}, "method": "Learned potentials made this structure. NEP89 quenched the two films, and PET-MAD relaxed them, and then, with every mass set to 25 u, melted the middle of the stack at 5000 K, held it at 3200 K for 4.5 ps, cooled it to 1400 K in 9 ps and then to 100 K, and relaxed it. r²SCAN at 500 eV (PAW, Γ point, dipole correction) then relaxed it for up to 12 steps, towards 0.12 eV/Å. Atoms tagged 0 stayed where the potentials put them, and those tagged 2 moved as one body. The undoped stacks' and crystalline oxides' values were calculated beforehand in the DFT code, with the same PAW files. A threshold shift is the vacuum step of a blank, which is the same stack with a layer of HfO₂, less this stack's.", "check_against_measurements": "This method missed its check: for six elements, differences between mean shifts were 0.32 V off, where 0.25 was allowed and predicting no change gives 0.44. That supports a large change's direction, and not its size. The other quantities are unchecked. No measured shift was compared for Zr.", "limits": "There is no silicon channel, gate metal or fixed charge, and the layer was put at the interface by hand. The potentials have no explicit long-range electrostatics. PET-MAD's energies favour large dipoles more than r²SCAN's do, so it probably exaggerates differences between layers. The slab's free faces can set its gap. The melt's height is fixed by an assumed volume for each oxide, which the added thickness mostly repeats.", "note": "This is one small glass. Its step scatters from glass to glass by 0.6 to 1.2 V, depending on the layer, so only the mean of many is a prediction. A state's shares are as the DFT code divides it among the atoms, and another division would give other shares.", "zero_of_the_shifts": "The blank only adds HfO₂ to HfO₂, which should shift nothing, yet its vacuum step lies 0.26 ± 0.05 V from that of the stack with no layer, for an unknown cause. So the zero of these shifts is unsure by about that much, and those from the blank were mostly more negative than the measured ones. This layer's mean shift is negative from the blank and positive from the stack with no layer, so the calculation doesn't show which way it moves a threshold.", "threshold_shift_of_all_cells_V": {"mean": -0.155, "standard_error": 0.074, "cells": 128, "mean_from_the_stack_with_no_layer": 0.11}, "r2SCAN": {"vacuum_step_hafnia_less_silica_eV": -2.022, "slab_gap_eV": 4.007, "highest_filled_state_shares": {"O": 0.95, "Si": 0.03, "Hf": 0.0, "Mg": 0.02, "Zr": 0.0}, "lowest_empty_state_shares": {"O": 0.4, "Si": 0.0, "Hf": 0.6, "Mg": 0.0, "Zr": 0.0}, "threshold_shift_V": 0.502, "largest_force_left_eV_per_angstrom": 0.06, "dopants": {"Mg": {"effective_coordination_number": 4.03, "oxygen_bond_angstrom": 1.982, "share_of_its_oxygens_on_Si": 0.43, "share_of_its_oxygens_on_Hf": 0.62}, "Zr": {"effective_coordination_number": 5.38, "oxygen_bond_angstrom": 2.057, "share_of_its_oxygens_on_Si": 0.09, "share_of_its_oxygens_on_Hf": 0.82}}, "Si_O_Si_bridges": 42, "oxygens_on_one_Si": 12, "O_O_bonds": 0}, "structure_from_the_learned_potentials": {"cell_angstrom": [10.5, 10.5, 29.0], "elements": "O Si O Si O O O Si O O Si Si O O Si Si O Si O Si O O O O O O Si O O Si Si O Si O O O O O O O O O Si O Si Si Si Si O O O O O O O O Si Si O O O O Si Si O O Si O O O O Si O O Hf O Hf O O O O O O O Hf Hf O Hf O O O O O O O O O O O Hf O Hf O O O Hf Hf O Hf O Hf O O O O Hf O O O O O Hf Hf Hf O Hf O Hf O O O O O Hf Hf O Hf Hf Hf O Hf O Hf O Mg Mg O O O O Mg O O Mg O O Zr Zr Mg O O Mg", "tags": "100110101110011100010110001110011100100000011001011110001000101100111110121121111111111222122111222222212111222122212121222111112221211222211122111111111111111111", "positions_angstrom": [[5.434, 1.503, 12.304], [8.084, 5.656, 6.894], [2.458, 1.23, 8.091], [1.349, 2.165, 11.332], [3.952, 6.12, 10.258], [4.621, 7.228, 5.8], [2.21, 2.98, 10.205], [8.967, 0.831, 7.479], [3.744, 6.761, 12.797], [6.13, 8.174, 10.872], [2.08, 3.965, 13.422], [7.81, 8.662, 7.096], [7.625, 8.585, 8.729], [8.262, 6.768, 10.99], [2.906, 6.251, 11.52], [6.697, 9.31, 9.87], [8.011, 5.58, 8.523], [2.859, 3.557, 6.062], [8.404, 7.239, 6.568], [7.159, 7.484, 11.954], [5.014, 1.647, 7.537], [7.959, 8.672, 12.793], [10.308, 2.522, 11.589], [6.356, 9.006, 6.464], [0.539, 3.223, 8.259], [4.599, 8.04, 8.263], [6.126, 2.684, 11.42], [9.251, 4.496, 10.511], [3.915, 1.172, 14.454], [5.016, 5.669, 6.214], [3.93, 6.607, 8.689], [7.508, 10.35, 10.853], [1.223, 7.404, 9.493], [2.158, 4.927, 12.111], [9.648, 1.973, 6.53], [4.716, 5.544, 7.792], [1.334, 0.678, 10.701], [10.43, 6.488, 9.247], [6.643, 5.344, 6.13], [5.637, 10.237, 9.053], [2.336, 6.854, 8.447], [2.965, 3.714, 7.673], [6.07, 1.26, 8.684], [7.737, 2.582, 11.614], [4.091, 4.599, 15.661], [10.417, 3.417, 6.74], [4.815, 8.59, 6.734], [8.59, 10.029, 12.056], [9.85, 0.458, 8.773], [9.883, 9.638, 11.186], [5.264, 9.61, 13.379], [2.027, 2.462, 12.784], [1.736, 7.234, 11.027], [3.967, 4.629, 5.467], [7.546, 1.38, 8.037], [0.984, 8.976, 9.339], [5.262, 0.725, 13.681], [3.644, 0.997, 6.949], [3.87, 9.921, 6.518], [9.304, 4.615, 6.51], [5.577, 4.089, 11.838], [1.226, 3.705, 5.758], [8.981, 5.899, 9.802], [9.037, 3.501, 11.754], [8.76, 9.914, 6.691], [3.258, 1.998, 5.702], [0.231, 10.244, 9.953], [4.916, 5.948, 15.247], [5.847, 2.304, 9.868], [6.354, 6.79, 13.147], [8.879, 0.405, 13.346], [2.073, 2.758, 8.625], [8.664, 5.143, 19.559], [3.302, 9.067, 21.712], [8.616, 3.669, 18.113], [8.524, 7.636, 19.831], [1.55, 7.953, 21.997], [1.56, 7.621, 19.919], [1.473, 10.446, 19.242], [6.784, 2.268, 17.864], [10.378, 2.391, 17.931], [6.828, 4.821, 17.849], [5.108, 2.362, 19.839], [3.276, 2.414, 17.943], [3.275, 0.974, 19.364], [3.294, 6.416, 19.443], [4.977, 10.347, 19.602], [10.301, 0.04, 23.1], [8.55, 4.137, 23.526], [5.048, 4.137, 23.533], [10.349, 7.928, 17.94], [8.552, 1.331, 23.475], [1.553, 9.391, 23.524], [5.125, 7.654, 19.823], [6.73, 10.048, 17.893], [1.656, 5.162, 19.354], [10.3, 9.067, 21.71], [8.549, 9.389, 23.526], [5.05, 6.58, 23.476], [3.302, 5.287, 23.102], [10.298, 1.29, 21.515], [3.302, 0.036, 23.102], [1.547, 6.581, 23.469], [8.517, 2.4, 19.825], [1.546, 1.333, 23.472], [10.366, 1.125, 19.469], [10.316, 6.425, 19.304], [0.981, 0.685, 15.746], [6.801, 0.038, 23.102], [3.303, 3.817, 21.711], [8.549, 2.702, 22.0], [5.786, 8.418, 15.778], [6.796, 3.818, 21.712], [3.302, 1.29, 21.52], [5.051, 9.388, 23.529], [1.526, 3.661, 18.075], [6.795, 6.541, 21.52], [3.471, 10.211, 17.57], [6.798, 9.069, 21.71], [1.576, 2.485, 19.862], [10.3, 6.539, 21.516], [8.549, 7.953, 22.0], [6.799, 5.286, 23.104], [9.493, 4.689, 15.006], [4.879, 5.126, 19.406], [8.496, 8.865, 17.836], [8.532, 3.262, 16.022], [4.525, 7.994, 14.248], [1.553, 4.139, 23.526], [3.302, 6.54, 21.518], [5.054, 1.331, 23.478], [2.912, 8.824, 14.969], [8.552, 6.578, 23.47], [5.111, 3.554, 18.177], [6.878, 6.22, 19.426], [10.302, 3.815, 21.711], [5.05, 7.95, 22.001], [1.552, 2.701, 21.998], [10.301, 5.287, 23.099], [8.72, 9.607, 16.033], [6.81, 0.924, 19.383], [6.886, 7.475, 17.845], [5.05, 2.7, 22.003], [6.799, 1.292, 21.518], [5.124, 5.296, 13.125], [7.243, 9.521, 14.696], [6.495, 0.879, 14.73], [0.966, 4.332, 14.524], [5.205, 3.487, 16.077], [3.341, 7.633, 17.898], [6.807, 2.354, 15.849], [3.142, 4.723, 16.978], [8.48, 6.22, 15.486], [6.688, 6.543, 16.062], [3.52, 4.156, 14.203], [8.969, 4.274, 13.174], [2.786, 0.154, 15.684], [5.08, 8.86, 18.055], [9.79, 0.368, 15.012], [10.314, 4.886, 17.591], [8.808, 10.395, 19.168], [1.678, 8.745, 18.27]]}, "structure_after_r2SCAN": {"cell_angstrom": [10.5, 10.5, 29.0], "elements": "O Si O Si O O O Si O O Si Si O O Si Si O Si O Si O O O O O O Si O O Si Si O Si O O O O O O O O O Si O Si Si Si Si O O O O O O O O Si Si O O O O Si Si O O Si O O O O Si O O Hf O Hf O O O O O O O Hf Hf O Hf O O O O O O O O O O O Hf O Hf O O O Hf Hf O Hf O Hf O O O O Hf O O O O O Hf Hf Hf O Hf O Hf O O O O O Hf Hf O Hf Hf Hf O Hf O Hf O Mg Mg O O O O Mg O O Mg O O Zr Zr Mg O O Mg", "tags": "100110101110011100010110001110011100100000011001011110001000101100111110121121111111111222122111222222212111222122212121222111112221211222211122111111111111111111", "positions_angstrom": [[5.522, 1.516, 12.234], [8.084, 5.656, 6.894], [2.458, 1.23, 8.091], [1.433, 2.12, 11.303], [3.986, 6.112, 10.243], [4.621, 7.228, 5.8], [2.261, 2.973, 10.192], [8.967, 0.831, 7.479], [3.826, 6.73, 12.748], [6.189, 8.127, 10.867], [2.322, 3.847, 13.349], [7.81, 8.662, 7.096], [7.625, 8.585, 8.729], [8.354, 6.747, 10.981], [2.944, 6.228, 11.492], [6.698, 9.302, 9.866], [8.011, 5.58, 8.523], [2.859, 3.557, 6.062], [8.404, 7.239, 6.568], [7.257, 7.46, 11.919], [5.014, 1.647, 7.537], [8.02, 8.676, 12.75], [10.413, 2.505, 11.586], [6.356, 9.006, 6.464], [0.539, 3.223, 8.259], [4.599, 8.04, 8.263], [6.259, 2.688, 11.384], [9.284, 4.448, 10.474], [4.024, 1.125, 14.336], [5.016, 5.669, 6.214], [3.93, 6.607, 8.689], [7.506, 10.349, 10.852], [1.223, 7.402, 9.492], [2.288, 4.862, 12.083], [9.648, 1.973, 6.53], [4.716, 5.544, 7.792], [1.386, 0.644, 10.666], [10.43, 6.488, 9.247], [6.643, 5.344, 6.13], [5.637, 10.237, 9.053], [2.336, 6.854, 8.447], [2.965, 3.714, 7.673], [6.07, 1.26, 8.684], [7.857, 2.555, 11.687], [4.479, 4.362, 15.474], [10.417, 3.417, 6.74], [4.815, 8.59, 6.734], [8.625, 10.048, 12.017], [9.85, 0.458, 8.773], [9.903, 9.64, 11.152], [5.115, 9.537, 13.135], [2.179, 2.357, 12.721], [1.745, 7.188, 11.027], [3.967, 4.629, 5.467], [7.546, 1.38, 8.037], [0.984, 8.976, 9.339], [5.312, 0.609, 13.517], [3.644, 0.997, 6.949], [3.87, 9.921, 6.518], [9.304, 4.615, 6.51], [5.768, 4.125, 11.745], [1.226, 3.705, 5.758], [9.009, 5.86, 9.781], [9.156, 3.499, 11.763], [8.76, 9.914, 6.691], [3.258, 1.998, 5.702], [0.249, 10.252, 9.925], [5.148, 5.783, 15.098], [5.944, 2.33, 9.846], [6.559, 6.71, 13.158], [8.994, 0.394, 13.312], [2.073, 2.758, 8.625], [9.129, 4.63, 19.243], [3.753, 8.49, 21.334], [9.023, 3.157, 17.853], [8.944, 7.107, 19.411], [2.0, 7.376, 21.619], [2.024, 7.091, 19.528], [1.897, 9.916, 18.861], [7.194, 1.736, 17.456], [10.755, 1.945, 17.674], [7.241, 4.221, 17.683], [5.475, 1.821, 19.438], [3.609, 1.774, 17.409], [3.74, 0.436, 19.019], [3.717, 5.85, 19.034], [5.471, 9.82, 19.297], [10.751, -0.537, 22.722], [9.0, 3.56, 23.148], [5.499, 3.56, 23.156], [10.824, 7.419, 17.56], [9.002, 0.754, 23.097], [2.003, 8.814, 23.146], [5.549, 7.097, 19.478], [7.204, 9.487, 17.549], [2.04, 4.615, 19.036], [10.75, 8.49, 21.333], [8.999, 8.812, 23.148], [5.5, 6.003, 23.098], [3.752, 4.71, 22.724], [10.748, 0.713, 21.137], [3.753, -0.541, 22.725], [1.998, 6.004, 23.091], [8.917, 1.816, 19.487], [1.997, 0.756, 23.094], [10.789, 0.544, 19.098], [10.764, 5.914, 18.925], [1.254, 0.659, 15.609], [7.251, -0.539, 22.724], [3.753, 3.24, 21.333], [8.999, 2.125, 21.622], [6.042, 8.283, 15.5], [7.247, 3.241, 21.335], [3.752, 0.713, 21.142], [5.501, 8.811, 23.151], [1.917, 3.133, 17.747], [7.245, 5.964, 21.142], [3.9, 9.67, 17.368], [7.248, 8.492, 21.332], [2.072, 1.941, 19.482], [10.75, 5.962, 21.138], [8.999, 7.376, 21.622], [7.249, 4.709, 22.726], [9.874, 4.612, 15.012], [5.293, 4.572, 19.125], [8.936, 8.234, 17.375], [8.905, 3.045, 15.76], [4.55, 7.984, 14.172], [2.003, 3.562, 23.148], [3.752, 5.964, 21.14], [5.504, 0.754, 23.1], [3.026, 8.808, 15.003], [9.002, 6.001, 23.092], [5.541, 3.07, 17.841], [7.285, 5.726, 19.048], [10.752, 3.238, 21.333], [5.501, 7.373, 21.623], [2.002, 2.124, 21.621], [10.752, 4.71, 22.721], [9.157, 9.256, 15.707], [7.285, 0.374, 18.972], [7.203, 6.94, 17.425], [5.5, 2.123, 21.625], [7.249, 0.715, 21.14], [5.225, 5.293, 13.008], [7.513, 9.452, 14.638], [6.571, 0.639, 14.541], [1.303, 4.214, 14.526], [5.652, 3.273, 15.736], [3.814, 7.082, 17.51], [7.231, 2.151, 15.436], [3.626, 4.287, 16.872], [8.916, 6.212, 15.504], [7.008, 6.489, 15.376], [3.8, 3.999, 14.041], [9.223, 4.298, 13.168], [3.068, 0.196, 15.734], [5.513, 8.362, 17.75], [10.202, 0.066, 14.753], [10.724, 4.449, 17.227], [9.289, 9.821, 18.73], [2.169, 8.22, 17.836]]}, "run_times": ["melt and quench of 2 cells with the learned potential PET-MAD, 64 runs (162 atoms): 2,016 to 4,498 s each on 4 vCPUs (AMD EPYC, Intel Xeon).", "r²SCAN relaxation, 128 runs (162 atoms): 100 to 1,011 s each on 16 vCPUs (AMD EPYC, Intel Xeon).", "HSE06 single point, 4 runs (162 atoms): 415 to 846 s each on 16 vCPUs (AMD EPYC, Intel Xeon)."]}